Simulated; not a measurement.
{"formula": "NaSr3Sb2H", "space_group": "Immm", "property": "electric field gradients and quadrupole couplings", "method": {"name": "r²SCAN+rVV10", "program": "dft", "known_error": "In our tests on 74 crystals, 83 quadrupole couplings of various elements lay typically 10% from the measured ones, and within 25% four times in five, though small ones can be far off."}, "notes": ["The gradients are for atoms at rest. Vzz is the tensor's principal value of largest size. A coupling is the size of eQVzz/h, for the isotope's tabulated quadrupole moment Q (Stone, IAEA, INDC(NDS)-0833, 2021). A site's number counts its element's sites in the structure's order.", "Spin–orbit coupling is left out, which can move the gradients at and beside Sb. In our tests it moved some heavy elements' by next to nothing, and Bi's in Bi₂Se₃ by over half.", "Our tests had no ²H.", "The remaining notes are on the crystal's structure and ground state.", "The gap in r²SCAN+rVV10 is typically 20 to 30% too narrow, by our tests."], "values": {"sites": {"Na": {"Vzz_1e21_V_per_m2": -0.27, "asymmetry": 0.66, "isotope": "23Na", "quadrupole_coupling_size_MHz": 0.689, "highest_NQR_line_MHz": 0.368}, "Sr1": {"Vzz_1e21_V_per_m2": 1.93, "asymmetry": 0.78, "isotope": "87Sr", "quadrupole_coupling_size_MHz": 14.2, "highest_NQR_line_MHz": 2.25}, "Sr2": {"Vzz_1e21_V_per_m2": 2.27, "asymmetry": 0.37, "isotope": "87Sr", "quadrupole_coupling_size_MHz": 16.7, "highest_NQR_line_MHz": 2.75}, "Sb": {"Vzz_1e21_V_per_m2": 4.97, "asymmetry": 0.56, "Vzz_axis": "along b", "isotope": "121Sb", "quadrupole_coupling_size_MHz": 65.2, "highest_NQR_line_MHz": 18.6}, "H": {"Vzz_1e21_V_per_m2": 0.24, "asymmetry": 0.64, "isotope": "2H", "quadrupole_coupling_size_MHz": 0.016, "highest_NQR_line_MHz": 0.015}}}, "structure": {"cell": {"a": 4.739, "b": 4.923, "c": 17.55}, "sites": [["Na", "2a", 0, 0, 0], ["Sr", "2c", 0.5, 0.5, 0], ["Sr", "4j", 0.5, 0, 0.1741], ["Sb", "4j", 0.5, 0, 0.3649], ["H", "2b", 0, 0.5, 0.5]], "relaxed_in": "r²SCAN+rVV10", "starting_structure": "a calculated one from the Alexandria database"}, "ground_state": {"method": "r²SCAN+rVV10", "program": "dft", "energy_above_hull_meV_per_atom": 0, "magnetic_order": "none"}, "notes_on_the_results": {"notes": ["By Löwdin's projections, Sb's p orbital along the axis of Vzz holds 1.37 electrons, and the two across it 1.39 each on average. These counts move charge from anions to cations, so they compare only between sites with like neighbours, and to about 0.03 electron. In our tests an imbalance of under 0.2 electron followed the gradient poorly."]}, "run_times": {"this_property": ["r²SCAN+rVV10 single point with electric field gradients (7 atoms, 240 k-points): 10 s on 4 vCPUs (AMD EPYC).", "r²SCAN+rVV10 single point (7 atoms, 240 k-points): 22 s on 4 vCPUs (Intel Xeon).", "Together these used 2.1 vCPU-minutes."]}}